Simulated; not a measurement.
{"formula": "Na2Ga2GeS6", "space_group": "Fdd2", "property": "the band gap in LAK, TASK, mTASK or HLE17, semilocal stand-ins for a hybrid", "method": {"name": "a meta-GGA made for gaps, starting from the crystal as relaxed in r²SCAN", "program": "VASP 6.6.1", "settings": {"functional": "mTASK"}, "run_in": "mTASK", "in_general": "Each meta-GGA is self-consistent on the ground state's structure and magnetic order, without spin–orbit coupling. Against measured gaps, our mean signed errors for s–p semiconductors and for insulators over 4.5 eV were: TASK +0.1 and −0.5 eV, mTASK +0.4 and +0.5, LAK −0.2 and −2.4, HLE17 −0.3 and −1.7, and r²SCAN −0.6 and −2.5. All were low for oxides with empty d shells, and TASK averaged −0.7 in oxides and fluorides. VASP gives the levels, and our own scripts find the band edges. Any check in GPAW calls Libxc through a wrapper of our own for LAK and HLE17, and makes some of its PAW files afresh."}, "structure": {"cell": {"a": 12.588, "b": 22.667, "c": 7.322}, "sites": [["Na", "16b", 0.0834, 0.2049, 0], ["Ga", "16b", 0.1092, 0.1171, 0.538], ["Ge", "8a", 0, 0, 0.2536], ["S", "16b", 0.0502, 0.4251, 0.5806], ["S", "16b", 0.0643, 0.3612, 0.0689], ["S", "16b", 0.1109, 0.2735, 0.6763]], "relaxed_in": "r²SCAN", "starting_structure": "a measured one from the Crystallography Open Database"}, "values": {"band_gap_in_mTASK_in_eV": 4.27, "excess_of_the_least_direct_gap_over_the_band_gap_in_mTASK_in_eV": 0.13}, "notes_on_the_results": {"notes": ["Band gap in mTASK, by VASP, on the structure that r²SCAN gave: 4.27 eV, indirect, from Γ to a point near k = (0, 0, 0.41). The least direct gap is 4.41 eV, at a point near k = (0.14, 0, 0.38). Here k is in the reciprocal axes of the conventional cell.", "Band gap in r²SCAN itself, by our DFT code in the ground state: 3.25 eV, direct, at Γ."]}, "run_times": {"this_calculation": ["VASP, mTASK ground state and band-edge search (22 atoms, 21 k-points): 17 min on 16 vCPUs (Intel Xeon)."]}}